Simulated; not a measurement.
{"material": "amorphous Ta₆₅Al₂₇Ti₈ oxide", "nominal_atomic_percent": {"Al": 8.46, "O": 68.65, "Ta": 20.38, "Ti": 2.51}, "how_its_cells_were_made": "The learned potential PET-MAD-S 1.6 cooled 6 melts of about 100 atoms (starting temperature 3800 to 4400 K) at 84 to 98 K/ps, with its pressure corrected to DFT's, to 45% of their starting temperature, and then to 300 K in a few ps. VASP, in r²SCAN+rVV10 without spin, then relaxed each glass's atoms and volume at 0 K. Springs kept the hot anions from pairing. So fast a quench leaves more disorder than a real glass has, and the composition may really crystallise or unmix.", "cell": "Number 4 of 6. One cell's values scatter about the glass's.", "atoms_in_the_cell": {"Al": 9, "O": 70, "Ta": 21, "Ti": 2}, "structure": {"method": "A learned potential's quench, last relaxed in r²SCAN+rVV10 by our DFT code.", "cubic_cell_side_angstrom": 11.121, "positions_angstrom": {"Al": [[4.34, 2.43, 9.97], [0.27, 8.85, 0.32], [2.79, 4.73, 0.34], [6.75, 4.43, 5.52], [5.97, 6.84, 4.19], [0.04, 0.19, 9.15], [7.8, 4.66, 2.53], [5.99, 4.12, 11.0], [0.57, 3.54, 10.31]], "O": [[6.7, 3.78, 1.46], [10.96, 1.76, 10.1], [8.61, 5.84, 1.55], [0.55, 2.45, 4.0], [6.64, 5.48, 6.91], [6.49, 5.23, 9.81], [2.65, 5.76, 7.58], [8.94, 3.47, 3.14], [7.45, 9.02, 1.74], [1.0, 7.32, 5.5], [9.58, 7.91, 3.84], [4.1, 9.68, 0.09], [5.19, 3.63, 5.11], [5.62, 10.56, 4.39], [0.7, 8.16, 8.04], [5.53, 7.43, 8.4], [7.03, 1.44, 3.13], [0.27, 7.35, 10.45], [1.66, 3.37, 0.68], [0.27, 5.47, 7.81], [3.19, 6.07, 1.35], [9.5, 10.74, 8.94], [6.87, 0.54, 8.44], [7.08, 7.85, 5.01], [1.96, 10.08, 4.93], [0.15, 10.47, 10.75], [10.37, 4.68, 10.71], [7.73, 10.27, 6.43], [8.74, 5.11, 8.27], [2.8, 3.74, 2.94], [3.96, 10.04, 2.58], [9.02, 1.35, 4.98], [8.44, 3.87, 5.81], [10.05, 10.61, 1.95], [5.52, 7.72, 0.09], [10.53, 4.95, 4.72], [2.97, 8.45, 6.72], [4.74, 6.43, 5.35], [0.67, 6.47, 2.75], [3.99, 0.17, 6.18], [6.77, 9.39, 9.75], [10.43, 9.43, 6.0], [3.07, 7.79, 9.56], [1.66, 8.78, 1.36], [4.54, 2.32, 8.25], [1.57, 3.2, 8.82], [5.33, 7.62, 2.77], [1.02, 10.87, 7.78], [4.64, 10.29, 8.5], [2.0, 0.65, 1.73], [6.04, 2.36, 10.6], [9.98, 8.14, 1.13], [6.35, 1.41, 6.06], [9.52, 6.8, 6.06], [8.34, 1.25, 0.54], [2.96, 7.64, 3.98], [5.91, 10.98, 1.04], [6.9, 5.32, 3.93], [8.08, 8.19, 7.64], [3.37, 1.09, 10.48], [2.37, 4.89, 5.31], [1.74, 5.26, 10.18], [2.62, 2.64, 6.32], [8.47, 6.94, 9.99], [4.21, 4.01, 10.77], [4.6, 1.82, 1.67], [10.93, 3.36, 6.54], [8.39, 10.0, 4.11], [3.13, 1.48, 3.95], [10.85, 2.17, 1.65]], "Ta": [[9.87, 2.93, 4.62], [5.57, 8.93, 1.49], [1.57, 2.35, 2.41], [5.22, 0.79, 7.52], [3.75, 0.26, 0.98], [3.61, 10.82, 4.41], [8.61, 8.61, 5.67], [9.67, 6.36, 0.09], [2.25, 7.31, 2.33], [3.0, 6.84, 5.82], [7.24, 0.37, 4.74], [7.14, 6.35, 8.49], [3.41, 3.35, 4.74], [1.07, 9.39, 6.61], [9.78, 5.08, 6.81], [4.86, 8.74, 9.56], [6.56, 1.62, 1.31], [1.57, 3.99, 7.18], [10.15, 0.84, 0.63], [1.61, 6.81, 9.02], [7.88, 10.06, 8.41]], "Ti": [[10.85, 6.67, 4.4], [9.06, 9.15, 2.5]]}}, "density": {"method": "The volume that VASP's r²SCAN+rVV10 gave after the learned potential's quench.", "known_error": "It was 4% from the measured density (root mean square) in 45 oxide glasses and dense films.", "g_per_cm3": 6.35}, "thermal_conductivity": {"method": "Calculated by the harmonic theory of Allen and Feldman, in r²SCAN+rVV10 without spin, by our plane-wave PAW DFT code. That relaxed the cell's atoms again at its volume, to 0.003 eV/Å, and found its force constants by perturbation theory, at 500 eV and Γ. They were interpolated to 4×4×4 wavevectors, with the long-ranged forces of the Born charges. A mode's diffusivity sums its couplings to the others by the heat flux, and we gave that sum's delta function a Gaussian's standard deviation of 1.2 meV, which is four spacings of the lower half of the modes. The modes have Bose–Einstein statistics, and the structure is frozen at every temperature. Anharmonicity, the long free paths of sound waves, any electrons' heat and a film's interfaces are left out.", "known_error": "It usually reads low, and it failed its check on films. For about 55 bulk oxide glasses at room temperature, it gave a median 0.8 of the measured value, and 0.65 to 1.1 for eight in ten. About a quarter of those were measured as diffusivities, which we multiplied by our own heat capacities. For 19 oxide and nitride films the median was 0.8 too, but that range was 0.5 to 1.6, and it predicted the changes between one laboratory's films no better than assuming none. In–Zn and In–Ga–Zn oxides read 0.45 to 0.75, and no oxide of Hf or Zr could be checked. Other temperatures are nearly unchecked, and the cold values can be much lower still, as Si₃N₄'s was at 100 K.", "at_300_k_w_per_m_k": 0.661, "along_x_y_and_z_at_300_k_w_per_m_k": [0.685, 0.594, 0.704], "by_temperature_w_per_m_k": {"100 K": 0.319, "150 K": 0.446, "200 K": 0.539, "250 K": 0.609, "300 K": 0.661, "400 K": 0.731, "500 K": 0.772, "600 K": 0.798}}, "dielectric_response": {"method": "Perturbation theory in r²SCAN+rVV10 by our DFT code, on a shifted 2×2×2 mesh, with the ions' part from the harmonic modes at Γ. One soft mode can dominate that part in a cell.", "known_error": "These weren't themselves checked against measurements. In 356 oxide cells both constants were a median 2% above those of a method in VASP, whose static constant erred by about 25% against measured oxides. That one was 1.6 to 1.8 times too high for five of nine films with much La or Zr, and only 0.4 to 0.6 of the four highest measured constants, those of Nb₂O₅, SrTa₂O₆, LaLuO₃ and a bismuth borate.", "electronic_dielectric_constant": 3.82, "static_dielectric_constant": 13.1, "mean_born_charges_e": {"Al": 3.25, "O": -2.26, "Ta": 5.67, "Ti": 4.87}}, "run_times": ["r²SCAN+rVV10 relaxation, perturbation theory with a field and Allen–Feldman sums in our DFT code (102 atoms): 520 s on 16 vCPUs (AMD EPYC)."]}